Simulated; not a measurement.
{"formula": "Ba2Au3In4Sn", "space_group": "P-4m2", "property": "Bader charges", "method": {"name": "r²SCAN, with Bader's analysis of the density", "program": "our DFT code", "known_error": "In our tests on over 100 crystals, our DFT code's and VASP's mean charges of an element differed by 0.01 e in the median, and by about 0.3 e at most, in perchlorates, where our DFT code's match a calculation with all the electrons."}, "notes": ["Sites are numbered by element in the order of the structure's list, and are given only where an element's atoms differ by 0.05 e or more.", "A Bader charge is not an oxidation state: in a salt it's usually smaller, and in an alloy it also counts how the atoms share the space.", "Our own script averages the atoms' charges, and gives any maximum of the density on a bond between two like atoms of a non-metal or metalloid to those atoms.", "Electrons between the atoms, as in an electride, count as an atom's unless the density has a maximum there.", "The values leave out spin–orbit coupling."], "structure": {"cell": {"a": 4.818, "c": 11.665}, "sites": [["Ba", "2g", 0, 0.5, 0.2525], ["Au", "1a", 0, 0, 0], ["Au", "2g", 0, 0.5, 0.6257], ["In", "1c", 0.5, 0.5, 0.5], ["In", "1d", 0, 0, 0.5], ["In", "2g", 0, 0.5, 0.8602], ["Sn", "1b", 0.5, 0.5, 0]], "relaxed_in": "r²SCAN", "starting_structure": "a calculated one from the Alexandria database"}, "values": {"mean_charges_e": {"Ba": 1.3, "Au": -1.11, "In": 0.25, "Sn": -0.26}, "charges_of_unlike_sites_e": {"Au1": -0.96, "Au2": -1.19, "In1": 0.34, "In2": 0.34, "In3": 0.15}, "mean_basin_volumes_Å3": {"Ba": 27.9, "Au": 30.2, "In": 23.8, "Sn": 29.1}}, "ground_state": {"method": "r²SCAN", "program": "our DFT code", "energy_above_hull_meV_per_atom": 30, "magnetic_order": "none"}, "run_times": {"this_property": ["Our DFT code, r²SCAN single point with Bader charges (10 atoms, 300 k-points): 26 s on 4 vCPUs (AMD EPYC)."]}}